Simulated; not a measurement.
{"material": "amorphous AlHoO₃ on monolayer MoSe₂", "family": "amorphous insulators on monolayer channels", "design": {"channel": "MoSe2", "host": "Al", "guest": "Ho", "share": 0.5, "nitrogen": 0}, "what": "one cell of amorphous AlHoO₃", "formula": "Al22Ho22O66", "method": "Quenched from the melt with the learned potential PET-MAD, which also gave the vibrations, and relaxed with its cell in r²SCAN (our DFT code). The gap with vibrations is from one snapshot, so its difference from the gap at rest is noisy. A gap is at Γ. It passes over one filled level for every 20 anions, and up to as many empty ones that are spread over fewer than ten atoms. The optical permittivity is from r²SCAN in VASP.", "check_against_measurements": {"summary": "This method failed its check, against 20 barriers for holes by photoemission on MoS₂ and WS₂ of one or more layers. A change of insulator was 1.31 eV off (root mean square), where 0.5 was allowed and predicting no change gives 1.28. The values were 1.0 eV off, and the worst, one each of TiO₂ and ZnO, 2.5 eV. Three changes of channel on silica were 0.95 eV off, against 0.57. Six conduction edges by internal photoemission were from 0.4 eV too low to 1.4 eV too high. These figures are from before hydrogen was tethered to the anions in the melt. The channel's gap, which the barrier for electrons subtracts, is unchecked, as are the density, the permittivity and the bonds.", "properties": {}}, "known_limit": "Where our DFT code holds a lanthanide's 4f shell in the core, it uses pslibrary's PAW files with an added f projector. That projector was set by agreement with VASP, so a repeat in VASP isn't wholly independent.", "caveats": ["The learned potential treated Ho as Y. DFT has Ho with its 4f shell in the core, so the edges leave out any 4f levels.", "By our own rule, a cell is partly crystallised if its cations' strongest Bragg peak is over half a perfect crystal's. Glassy ones have 0.15 to 0.4 of it, and some lie between.", "The hybrid's gaps of these glasses can miss those of real films by about 2 eV either way. Silica's is 9.9 eV against a measured 8.9 (Afanas'ev and Stesmans, 2000)."], "quench_ps": 13.8, "partly_crystallised": false, "density_g_cm3": 5.886, "optical_permittivity_zz": 3.18, "gap_ev": {"r2scan": 4.28, "hse06": 5.309, "dielectric_dependent_pbe0": 6.653, "dielectric_dependent_pbe0_with_vibrations": 6.294}, "cations": {"Al": {"anions_around": 4.227, "median_bond_angstrom": 1.776}, "Ho": {"anions_around": 6.455, "median_bond_angstrom": 2.294}}, "largest_force_left_ev_angstrom": 0.041, "structure_from_learned_potential": {"lattice_angstrom": [[11.562, 0.0, 0.0], [0.0, 11.562, 0.0], [0.0, 0.0, 11.562]], "sites_fractional": [["Al", 0.6612, 0.0701, 0.8764], ["O", 0.3152, 0.7438, 0.6671], ["O", 0.6157, 0.939, 0.4118], ["Ho", 0.022, 0.5788, 0.2914], ["O", 0.5857, 0.3918, 0.9639], ["Ho", 0.2333, 0.8605, 0.3109], ["O", 0.9728, 0.9818, 0.5641], ["O", 0.177, 0.092, 0.048], ["Ho", 0.4684, 0.6395, 0.6313], ["O", 0.0342, 0.4832, 0.8733], ["O", 0.0092, 0.2248, 0.2209], ["O", 0.761, 0.7092, 0.8243], ["O", 0.5972, 0.7994, 0.6478], ["Ho", 0.6361, 0.8121, 0.9618], ["O", 0.0202, 0.8501, 0.1798], ["Al", 0.3228, 0.0532, 0.016], ["Ho", 0.8456, 0.3017, 0.2731], ["Ho", 0.0093, 0.0464, 0.1782], ["Ho", 0.2545, 0.1334, 0.4107], ["O", 0.3202, 0.0211, 0.8581], ["Ho", 0.542, 0.7792, 0.3199], ["O", 0.3028, 0.2357, 0.2674], ["O", 0.8438, 0.756, 0.6058], ["Ho", 0.8916, 0.6174, 0.9411], ["O", 0.4333, 0.1375, 0.0778], ["Al", 0.3674, 0.7679, 0.0798], ["O", 0.7002, 0.409, 0.4327], ["Al", 0.0933, 0.3424, 0.8798], ["O", 0.9981, 0.2492, 0.942], ["Ho", 0.2043, 0.6705, 0.5282], ["O", 0.1274, 0.2547, 0.7602], ["O", 0.6074, 0.636, 0.0264], ["Ho", 0.271, 0.8096, 0.8318], ["Al", 0.6112, 0.4635, 0.3185], ["Ho", 0.3336, 0.5575, 0.2809], ["O", 0.5025, 0.1646, 0.4356], ["Al", 0.1072, 0.572, 0.7711], ["Al", 0.066, 0.7749, 0.0579], ["O", 0.6589, 0.3461, 0.6517], ["O", 0.3696, 0.9597, 0.3972], ["O", 0.6376, 0.6093, 0.2722], ["O", 0.2141, 0.7778, 0.037], ["Al", 0.4099, 0.0831, 0.7424], ["O", 0.1746, 0.4678, 0.2054], ["O", 0.9258, 0.0538, 0.7696], ["Ho", 0.1847, 0.5457, 0.0266], ["Al", 0.7017, 0.3787, 0.0622], ["O", 0.5418, 0.125, 0.8031], ["O", 0.1829, 0.2788, 0.5202], ["O", 0.4867, 0.0045, 0.6236], ["Al", 0.8806, 0.0886, 0.6298], ["Al", 0.6285, 0.949, 0.6655], ["O", 0.7, 0.9376, 0.8024], ["Al", 0.7156, 0.7101, 0.6774], ["O", 0.2084, 0.3649, 0.9768], ["O", 0.7906, 0.5077, 0.0766], ["Al", 0.2282, 0.2222, 0.6529], ["O", 0.1122, 0.9064, 0.7535], ["O", 0.4373, 0.7606, 0.9345], ["O", 0.466, 0.4269, 0.315], ["O", 0.0239, 0.6294, 0.0896], ["Ho", 0.4881, 0.2378, 0.2418], ["Al", 0.7252, 0.4604, 0.5773], ["O", 0.3765, 0.9287, 0.0908], ["O", 0.6135, 0.9957, 0.9964], ["O", 0.7651, 0.1559, 0.359], ["Ho", 0.0124, 0.3648, 0.5428], ["O", 0.5808, 0.8515, 0.1606], ["Ho", 0.4717, 0.5543, 0.9435], ["Al", 0.864, 0.1865, 0.9747], ["O", 0.8783, 0.7121, 0.3064], ["O", 0.9924, 0.6706, 0.7483], ["O", 0.832, 0.9441, 0.2724], ["O", 0.1423, 0.8519, 0.4944], ["O", 0.594, 0.0773, 0.2238], ["Al", 0.8676, 0.8145, 0.1981], ["O", 0.7316, 0.0456, 0.6018], ["Al", 0.9399, 0.6238, 0.6123], ["Al", 0.7044, 0.0244, 0.3112], ["O", 0.3885, 0.6305, 0.4613], ["Al", 0.5216, 0.9984, 0.1162], ["O", 0.1432, 0.0237, 0.3127], ["Al", 0.4908, 0.0156, 0.466], ["O", 0.3561, 0.5951, 0.0865], ["O", 0.748, 0.1893, 0.88], ["O", 0.4672, 0.5021, 0.7633], ["O", 0.2216, 0.071, 0.6109], ["Ho", 0.079, 0.0834, 0.8741], ["O", 0.3787, 0.7509, 0.2365], ["O", 0.3699, 0.2268, 0.7063], ["Ho", 0.9385, 0.8293, 0.4488], ["O", 0.6533, 0.3654, 0.2086], ["O", 0.2208, 0.6238, 0.8528], ["O", 0.1818, 0.6714, 0.3356], ["O", 0.8064, 0.2713, 0.0856], ["Ho", 0.5403, 0.3199, 0.7893], ["O", 0.8701, 0.491, 0.612], ["O", 0.7917, 0.7461, 0.0864], ["Al", 0.7077, 0.6235, 0.1355], ["O", 0.9777, 0.7969, 0.9397], ["O", 0.1192, 0.5189, 0.631], ["Al", 0.122, 0.9557, 0.607], ["O", 0.0104, 0.6575, 0.4847], ["O", 0.9288, 0.0503, 0.0087], ["O", 0.8832, 0.2272, 0.5703], ["Ho", 0.1715, 0.2813, 0.1475], ["O", 0.6571, 0.5901, 0.6077], ["Ho", 0.6796, 0.2139, 0.5171], ["Ho", 0.9139, 0.8618, 0.7789], ["O", 0.9608, 0.4208, 0.3717]]}, "structure_after_r2scan": {"lattice_angstrom": [[11.073, 0.012, -0.169], [0.012, 11.547, -0.012], [-0.169, -0.012, 11.648]], "sites_fractional": [["Al", 0.6819, 0.0576, 0.8816], ["O", 0.3088, 0.7399, 0.6711], ["O", 0.6233, 0.9286, 0.4074], ["Ho", 0.0091, 0.5785, 0.2897], ["O", 0.5762, 0.3932, 0.9735], ["Ho", 0.2162, 0.8561, 0.3157], ["O", 0.9734, 0.9881, 0.5632], ["O", 0.1718, 0.0905, 0.0495], ["Ho", 0.4654, 0.6378, 0.6364], ["O", 0.0361, 0.4965, 0.8669], ["O", 0.0055, 0.2271, 0.2164], ["O", 0.7794, 0.7035, 0.816], ["O", 0.5855, 0.8025, 0.6794], ["Ho", 0.6382, 0.8046, 0.9378], ["O", 0.0293, 0.8538, 0.1745], ["Al", 0.3195, 0.0543, 0.0087], ["Ho", 0.8436, 0.3041, 0.2771], ["Ho", 0.0095, 0.0502, 0.1723], ["Ho", 0.2593, 0.1312, 0.4097], ["O", 0.311, 0.0233, 0.8569], ["Ho", 0.5212, 0.771, 0.3333], ["O", 0.2984, 0.2227, 0.2605], ["O", 0.8425, 0.7631, 0.6051], ["Ho", 0.867, 0.6173, 0.9661], ["O", 0.4372, 0.1465, 0.062], ["Al", 0.3943, 0.7681, 0.0839], ["O", 0.6958, 0.4094, 0.4423], ["Al", 0.0945, 0.3529, 0.8755], ["O", 0.9946, 0.2621, 0.9375], ["Ho", 0.1975, 0.6694, 0.5299], ["O", 0.1306, 0.2591, 0.7606], ["O", 0.6412, 0.6206, 0.9846], ["Ho", 0.2671, 0.8026, 0.8368], ["Al", 0.6009, 0.4618, 0.3281], ["Ho", 0.3332, 0.561, 0.2781], ["O", 0.4943, 0.1564, 0.4293], ["Al", 0.1263, 0.5712, 0.7654], ["Al", 0.0713, 0.7732, 0.0559], ["O", 0.6617, 0.3454, 0.6588], ["O", 0.3691, 0.9483, 0.3897], ["O", 0.6113, 0.6057, 0.2773], ["O", 0.2238, 0.7697, 0.0295], ["Al", 0.3962, 0.0689, 0.7294], ["O", 0.1743, 0.4682, 0.2019], ["O", 0.9219, 0.0596, 0.7683], ["Ho", 0.1894, 0.5505, 0.0277], ["Al", 0.6913, 0.3977, 0.08], ["O", 0.5493, 0.0689, 0.7919], ["O", 0.1848, 0.269, 0.5212], ["O", 0.4741, 0.9952, 0.6099], ["Al", 0.8771, 0.0914, 0.6285], ["Al", 0.6165, 0.9615, 0.686], ["O", 0.7273, 0.9304, 0.8062], ["Al", 0.7142, 0.7161, 0.6784], ["O", 0.213, 0.3698, 0.9773], ["O", 0.7806, 0.5237, 0.1212], ["Al", 0.2366, 0.2263, 0.6569], ["O", 0.115, 0.9171, 0.7573], ["O", 0.4444, 0.7572, 0.9261], ["O", 0.4514, 0.417, 0.3272], ["O", 0.0238, 0.6312, 0.0948], ["Ho", 0.487, 0.2334, 0.2454], ["Al", 0.7237, 0.4625, 0.5857], ["O", 0.3917, 0.9319, 0.0773], ["O", 0.6379, 0.9845, 0.004], ["O", 0.7554, 0.1607, 0.3599], ["Ho", 0.0151, 0.3672, 0.545], ["O", 0.5627, 0.7747, 0.1388], ["Ho", 0.4676, 0.5536, 0.9306], ["Al", 0.8564, 0.2054, 0.977], ["O", 0.8733, 0.7242, 0.305], ["O", 0.0381, 0.69, 0.7171], ["O", 0.8381, 0.9538, 0.2662], ["O", 0.1388, 0.8511, 0.4987], ["O", 0.5855, 0.0611, 0.2242], ["Al", 0.87, 0.8223, 0.195], ["O", 0.7197, 0.0519, 0.6059], ["Al", 0.9397, 0.6311, 0.6115], ["Al", 0.7064, 0.0241, 0.3142], ["O", 0.4039, 0.6532, 0.455], ["Al", 0.5246, 0.0183, 0.0953], ["O", 0.133, 0.0244, 0.3213], ["Al", 0.4942, 0.006, 0.461], ["O", 0.3728, 0.5923, 0.091], ["O", 0.7276, 0.2002, 0.8836], ["O", 0.4794, 0.4911, 0.7585], ["O", 0.2397, 0.0693, 0.6241], ["Ho", 0.0761, 0.0931, 0.8712], ["O", 0.3592, 0.7575, 0.236], ["O", 0.3851, 0.2241, 0.7156], ["Ho", 0.9326, 0.833, 0.4514], ["O", 0.643, 0.361, 0.22], ["O", 0.2498, 0.607, 0.8553], ["O", 0.1756, 0.664, 0.3406], ["O", 0.8046, 0.2924, 0.0863], ["Ho", 0.5535, 0.3095, 0.8018], ["O", 0.8757, 0.4946, 0.6211], ["O", 0.7881, 0.7579, 0.083], ["Al", 0.6726, 0.6505, 0.1375], ["O", 0.9807, 0.7875, 0.9353], ["O", 0.1412, 0.5066, 0.6296], ["Al", 0.127, 0.9575, 0.6114], ["O", 0.0008, 0.6543, 0.4796], ["O", 0.9151, 0.0651, 0.0048], ["O", 0.8803, 0.2303, 0.5688], ["Ho", 0.1677, 0.287, 0.1424], ["O", 0.6569, 0.5981, 0.6016], ["Ho", 0.6736, 0.2198, 0.5186], ["Ho", 0.9221, 0.8583, 0.7768], ["O", 0.9621, 0.4199, 0.375]]}, "run_times": ["r²SCAN and HSE06 on the channel in our DFT code, 2 runs (3 to 12 atoms): 10 to 58 s each on 16 vCPUs (AMD EPYC).", "melt, quench and vibrations of the glass with PET-MAD, 6 runs (110 atoms): 1,949 to 2,790 s each on 4 vCPUs (AMD EPYC).", "r²SCAN relaxation of the glass in our DFT code, 6 runs (110 atoms): 90 to 721 s each on 16 vCPUs (AMD EPYC, Intel Xeon).", "levels of the glass in our DFT code, once with HSE06 and twice with dielectric-dependent PBE0, 6 runs (110 atoms): 188 to 344 s each on 16 vCPUs (AMD EPYC).", "melt and quench of the film with PET-MAD, 16 runs (142 atoms): 1,710 to 2,737 s each on 4 vCPUs (AMD EPYC).", "relaxation of the sheet on the film with PET-MAD and D3, 16 runs (178 atoms): 414 to 959 s each on 4 vCPUs (AMD EPYC).", "r²SCAN+rVV10 relaxation of the stack in our DFT code, 16 runs (178 atoms): 90 to 227 s each on 16 vCPUs (AMD EPYC, Intel Xeon)."]}